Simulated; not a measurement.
{"formula": "C7H3Br2N", "space_group": "C2/m", "property": "spin–orbit splittings at the band edges", "method": {"name": "r²SCAN with spin–orbit coupling", "program": "dft", "known_error": "In our tests on 11 semiconductors with no atom heavier than tellurium, r²SCAN's split-off energies were typically 5% under the measured ones (in Carrier and Wei, arXiv:cond-mat/0403409), while its gaps are usually too narrow, and its spin splittings have had only one test against measurement (Sakano et al., arXiv:1205.3005)."}, "notes": ["The bands, and so the gap, were made self-consistent with spin–orbit coupling, with no atom moved.", "The crystal has an inversion, which with time reversal keeps every level twofold, so no band's spins are split.", "Coordinates of k are in the reciprocal axes of the conventional cell.", "The remaining notes are on the crystal's structure and ground state.", "In a crystal of molecules, the gap in r²SCAN+rVV10 was typically 35 to 45% narrower than by G₀W₀ in our tests."], "structure": {"cell": {"a": 18.125, "b": 21.079, "c": 3.878, "beta": 101.48}, "sites": [["C", "4g", 0, 0.1122, 0], ["C", "4g", 0, 0.2447, 0], ["C", "4g", 0, 0.312, 0], ["C", "4i", 0.183, 0, 0.5837], ["C", "4i", 0.254, 0, 0.4824], ["C", "4i", 0.3938, 0, 0.2843], ["C", "8j", 0.0604, 0.1446, 0.9115], ["C", "8j", 0.06, 0.2103, 0.9124], ["C", "8j", 0.1402, 0.4425, 0.6656], ["C", "8j", 0.2095, 0.4429, 0.5672], ["H", "4g", 0, 0.0608, 0], ["H", "4i", 0.4478, 0, 0.2043], ["H", "8j", 0.1068, 0.1188, 0.8405], ["H", "8j", 0.1127, 0.3981, 0.7024], ["N", "4g", 0, 0.367, 0], ["N", "4i", 0.1253, 0, 0.669], ["Br", "8j", 0.1413, 0.256, 0.7959], ["Br", "8j", 0.2434, 0.1339, 0.514]], "relaxed_in": "r²SCAN+rVV10", "starting_structure": "a measured one from the Crystallography Open Database"}, "values": {"r²SCAN_gap_without_the_coupling_eV": 3.38, "r²SCAN_gap_with_the_coupling_eV": 3.37, "valence_top_at": "zone-boundary point k = (0, 1, 0)", "conduction_bottom_at": "zone-boundary point k = (1, 0, −0.5)", "valence_spin_splitting_meV": 0, "valence_spin_splitting_coefficient_α_eV_Å": 0, "conduction_spin_splitting_meV": 0, "conduction_spin_splitting_coefficient_α_eV_Å": 0}, "ground_state": {"method": "r²SCAN+rVV10", "program": "dft", "energy_above_hull_meV_per_atom": 361, "magnetic_order": "none"}, "notes_on_the_results": {"notes": ["Without the coupling, neither edge is a threefold level that lies clear of the other bands, so no split-off energy is given."]}, "run_times": {"this_property": ["r²SCAN single point, 2 runs (52 atoms): 12 s (20 k-points) and 18 s (60 k-points) on 16 vCPUs (Intel Xeon).", "r²SCAN single point with band energies, 3 runs (52 atoms, 20 k-points): from 11 s (bands at 48 k-points) to 23 s (bands at 54 k-points) on 16 vCPUs, summing to 54 s.", "r²SCAN+SOC single point with band energies (52 atoms, 20 k-points, with a search for the band edges over many further k-points): 64 s on 16 vCPUs (Intel Xeon).", "Together these used 39 vCPU-minutes."]}}